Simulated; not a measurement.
{"material": "amorphous SiO₂/largely crystalline HfO₂ with an oxide layer of 50% Al and 50% Tc", "family": "dipole layers between amorphous silica and largely crystalline hafnia", "design": {"dopant": "Tc", "codopant": "Al", "share": 50}, "added_cations_1e14_per_cm2": {"Al": 3.63, "Tc": 3.63}, "method": "Learned potentials made this structure. NEP89 quenched the two films, and PET-MAD relaxed them, and then, with every mass set to 25 u, melted the middle of the stack at 5000 K, held it at 3200 K for 4.5 ps, cooled it to 1400 K in 9 ps and then to 100 K, and relaxed it. r²SCAN at 500 eV (PAW, Γ point, dipole correction) then relaxed it for up to 12 steps, towards 0.12 eV/Å. Atoms tagged 0 stayed where the potentials put them, and those tagged 2 moved as one body. The undoped stacks' and crystalline oxides' values were calculated beforehand in the DFT code, with the same PAW files. A threshold shift is the vacuum step of a blank, which is the same stack with a layer of HfO₂, less this stack's. In trials with Tc alone, no chain of bonds joined the silica to the hafnia in 8 of 11 cells. The shift of such a cell is that of two separate faces with the oxide between them, and not of a bonded gate stack.", "check_against_measurements": "This method missed its check: for six elements, differences between mean shifts were 0.32 V off, where 0.25 was allowed and predicting no change gives 0.44. That supports a large change's direction, and not its size. The other quantities are unchecked. Measured with Al alone, in other stacks: +40 mV for each 10¹⁴/cm² (Suarez-Segovia et al., IEEE Electron Device Letters), and +0.12 V for 0.56 nm of its oxide (Zheng et al., IEEE Transactions on Electron Devices, 2022). No measured shift was compared for Tc.", "limits": "There is no silicon channel, gate metal or fixed charge, and the layer was put at the interface by hand. The potentials have no explicit long-range electrostatics. PET-MAD's energies favour large dipoles more than r²SCAN's do, so it probably exaggerates differences between layers. The slab's free faces can set its gap. The melt's height is fixed by an assumed volume for each oxide, which the added thickness mostly repeats.", "note": "This is one small glass. Its step scatters from glass to glass by 0.6 to 1.2 V, depending on the layer, so only the mean of many is a prediction. A state's shares are as the DFT code divides it among the atoms, and another division would give other shares.", "zero_of_the_shifts": "The blank only adds HfO₂ to HfO₂, which should shift nothing, yet its vacuum step lies 0.26 ± 0.05 V from that of the stack with no layer, for an unknown cause. So the zero of these shifts is unsure by about that much, and those from the blank were mostly more negative than the measured ones.", "left_out_of_the_mean_because": "the gap was under 0.2 eV", "r2SCAN": {"vacuum_step_hafnia_less_silica_eV": 0.798, "slab_gap_eV": 0.072, "highest_filled_state_shares": {"O": 0.95, "Si": 0.0, "Hf": 0.05, "Al": 0.0, "Tc": 0.0}, "lowest_empty_state_shares": {"O": 0.49, "Si": 0.01, "Hf": 0.0, "Al": 0.0, "Tc": 0.49}, "threshold_shift_V": -1.594, "largest_force_left_eV_per_angstrom": 0.621, "dopants": {"Al": {"effective_coordination_number": 3.74, "oxygen_bond_angstrom": 1.76, "share_of_its_oxygens_on_Si": 0.33, "share_of_its_oxygens_on_Hf": 0.53}, "Tc": {"effective_coordination_number": 3.89, "oxygen_bond_angstrom": 1.709, "share_of_its_oxygens_on_Si": 0.06, "share_of_its_oxygens_on_Hf": 0.38}}, "Si_O_Si_bridges": 45, "oxygens_on_one_Si": 6, "O_O_bonds": 0}, "structure_from_the_learned_potentials": {"cell_angstrom": [10.5, 10.5, 31.0], "elements": "O Si O O Si O O O Si O O O Si Si O O Si O O Si Si Si O O O O O O O Si Si O O Si O Si Si O Si O O O O O O O Si O O Si O Si O Si O Si O O O Si O O O Si O O Si Si O O O O O O Hf O O Hf O Hf O Hf O O Hf O O O O O O Hf O O Hf Hf O O Hf O Hf O O O O O O Hf Hf Hf O Hf O Hf Hf O Hf O O O O Hf O O O Hf Hf O O Hf O O O Hf O O Hf O O O Hf O O O O Al O Al Al O O O O Tc O Tc O O Tc O O O Tc O O O O O O O O Al", "tags": "1110100111100111100000000110110111001101000010001111101001101001000010112221222212112121221121211111221121111122211211221122122112221211122212211111111111111111111111111111", "positions_angstrom": [[3.251, 1.307, 10.091], [9.985, 9.318, 12.47], [6.022, 6.219, 9.334], [5.727, 4.44, 7.554], [4.141, 7.588, 11.999], [9.86, 3.636, 6.154], [4.069, 10.345, 7.893], [5.402, 6.72, 12.447], [0.924, 1.433, 12.057], [6.864, 3.836, 9.926], [6.76, 2.609, 18.367], [3.89, 1.062, 5.55], [5.192, 7.603, 6.338], [6.456, 0.445, 10.847], [0.947, 4.54, 10.105], [3.244, 5.692, 9.301], [1.627, 5.891, 9.435], [2.062, 2.992, 5.903], [9.553, 6.292, 6.312], [6.739, 4.906, 8.712], [4.602, 10.347, 6.348], [10.162, 10.208, 6.78], [0.714, 2.523, 8.091], [4.682, 3.587, 5.466], [3.867, 2.398, 7.809], [8.876, 9.013, 13.58], [2.46, 1.005, 12.46], [0.279, 1.008, 5.983], [8.89, 2.254, 9.289], [8.509, 8.848, 9.717], [3.622, 2.554, 6.189], [1.215, 7.124, 10.404], [7.631, 9.789, 19.36], [7.647, 8.687, 14.567], [6.201, 0.14, 6.515], [4.479, 6.776, 9.182], [1.279, 6.944, 12.014], [0.603, 1.332, 10.475], [4.22, 1.172, 8.835], [7.436, 1.671, 11.345], [7.399, 4.626, 5.578], [4.439, 8.884, 5.64], [8.222, 4.952, 8.025], [5.248, 6.187, 5.544], [5.72, 1.029, 9.494], [1.017, 6.368, 8.02], [5.783, 4.693, 5.962], [9.318, 7.638, 8.648], [0.702, 8.283, 12.699], [0.175, 4.267, 11.537], [5.116, 0.518, 11.919], [3.754, 1.417, 11.603], [10.449, 0.353, 12.741], [8.778, 4.847, 6.479], [7.198, 9.5, 10.869], [7.301, 9.563, 7.018], [8.658, 9.953, 6.239], [0.785, 3.012, 12.394], [2.828, 6.648, 12.306], [10.303, 7.266, 7.404], [4.842, 1.654, 14.205], [10.142, 0.188, 8.334], [4.367, 7.405, 7.709], [8.063, 2.929, 10.508], [7.586, 9.566, 8.621], [0.325, 8.695, 6.75], [10.347, 1.604, 9.102], [0.586, 2.57, 6.475], [9.102, 3.872, 11.329], [6.732, 8.081, 6.616], [9.614, 9.096, 10.865], [4.257, 7.851, 10.372], [8.804, 9.372, 23.519], [5.304, 6.65, 23.718], [1.805, 8.124, 25.104], [0.574, 2.77, 18.234], [3.546, 1.728, 25.528], [0.051, 0.287, 23.998], [5.297, 4.12, 23.522], [0.051, 5.536, 24.005], [2.033, 0.586, 19.861], [5.306, 8.123, 25.109], [3.55, 5.204, 21.899], [1.372, 5.067, 19.746], [7.052, 0.286, 24.005], [1.064, 5.394, 16.717], [7.05, 1.725, 25.533], [7.056, 5.345, 21.917], [0.054, 9.419, 25.471], [1.802, 6.649, 23.716], [7.267, 0.208, 21.798], [9.037, 3.591, 21.422], [1.801, 1.4, 23.712], [6.94, 2.878, 21.252], [8.798, 2.872, 25.109], [0.247, 6.768, 20.459], [1.803, 7.836, 20.918], [9.608, 0.102, 17.552], [9.174, 8.701, 17.986], [8.86, 4.076, 17.012], [1.799, 2.872, 25.105], [7.057, 9.419, 25.481], [5.695, 5.194, 19.723], [0.378, 5.628, 12.378], [3.554, 6.98, 25.528], [3.855, 1.729, 17.15], [3.441, 0.111, 21.884], [7.068, 1.283, 20.09], [8.772, 9.459, 21.295], [5.283, 4.232, 21.353], [0.051, 1.725, 25.529], [3.552, 5.536, 24.003], [8.803, 6.65, 23.717], [1.71, 9.703, 21.376], [1.921, 4.005, 21.386], [8.801, 1.403, 23.716], [0.002, 4.626, 18.308], [0.086, 5.309, 21.921], [3.556, 9.422, 25.48], [0.055, 6.977, 25.532], [10.443, 10.457, 21.94], [7.176, 6.45, 20.187], [5.309, 9.37, 23.523], [5.302, 1.399, 23.719], [10.25, 9.344, 19.738], [8.805, 8.123, 25.106], [7.051, 5.535, 24.006], [9.002, 4.759, 19.799], [8.896, 7.476, 21.061], [3.551, 0.286, 24.002], [7.042, 4.168, 25.483], [1.808, 9.371, 23.519], [7.823, 8.789, 16.217], [5.298, 2.874, 25.108], [7.65, 7.163, 18.279], [9.026, 1.704, 20.0], [6.246, 7.428, 16.784], [8.793, 4.122, 23.525], [7.056, 6.976, 25.534], [1.799, 4.121, 23.522], [0.157, 0.972, 18.918], [0.044, 4.168, 25.479], [3.547, 4.171, 25.48], [5.169, 0.399, 19.737], [6.294, 5.079, 16.941], [5.856, 9.224, 19.419], [1.861, 1.643, 15.273], [4.804, 10.057, 13.811], [3.661, 1.09, 20.43], [6.414, 9.627, 14.172], [6.118, 8.006, 20.618], [6.904, 2.719, 15.631], [5.263, 8.626, 17.903], [2.825, 0.702, 16.281], [3.956, 8.942, 12.811], [7.189, 3.616, 17.014], [1.785, 10.415, 17.386], [0.124, 8.256, 16.446], [0.678, 6.781, 15.687], [2.053, 7.13, 14.806], [3.166, 3.891, 14.485], [3.675, 2.819, 20.819], [4.531, 3.306, 13.747], [0.347, 2.791, 21.426], [5.824, 4.484, 13.906], [3.765, 10.057, 15.288], [7.292, 7.089, 14.54], [4.907, 6.804, 15.474], [4.158, 2.986, 11.963], [10.232, 6.848, 18.552], [9.929, 6.277, 14.693], [5.783, 6.349, 14.062]]}, "structure_after_r2SCAN": {"cell_angstrom": [10.5, 10.5, 31.0], "elements": "O Si O O Si O O O Si O O O Si Si O O Si O O Si Si Si O O O O O O O Si Si O O Si O Si Si O Si O O O O O O O Si O O Si O Si O Si O Si O O O Si O O O Si O O Si Si O O O O O O Hf O O Hf O Hf O Hf O O Hf O O O O O O Hf O O Hf Hf O O Hf O Hf O O O O O O Hf Hf Hf O Hf O Hf Hf O Hf O O O O Hf O O O Hf Hf O O Hf O O O Hf O O Hf O O O Hf O O O O Al O Al Al O O O O Tc O Tc O O Tc O O O Tc O O O O O O O O Al", "tags": "1110100111100111100000000110110111001101000010001111101001101001000010112221222212112121221121211111221121111122211211221122122112221211122212211111111111111111111111111111", "positions_angstrom": [[3.3, 1.302, 10.132], [10.089, 9.421, 12.48], [6.03, 6.224, 9.313], [5.727, 4.44, 7.554], [4.136, 7.222, 12.019], [9.86, 3.636, 6.154], [4.069, 10.345, 7.893], [5.225, 6.079, 12.378], [0.991, 1.567, 12.033], [6.848, 3.812, 9.904], [7.185, 2.14, 18.585], [3.89, 1.062, 5.55], [5.192, 7.603, 6.338], [6.449, 0.406, 10.888], [0.906, 4.598, 10.121], [3.235, 5.699, 9.283], [1.62, 5.923, 9.447], [2.062, 2.992, 5.903], [9.553, 6.292, 6.312], [6.739, 4.906, 8.712], [4.602, 10.347, 6.348], [10.162, 10.208, 6.78], [0.714, 2.523, 8.091], [4.682, 3.587, 5.466], [3.867, 2.398, 7.809], [9.109, 9.259, 13.708], [2.524, 1.186, 12.496], [0.279, 1.008, 5.983], [8.868, 2.2, 9.308], [8.538, 8.868, 9.727], [3.622, 2.554, 6.189], [1.209, 7.178, 10.382], [8.112, 9.285, 19.642], [7.827, 8.534, 14.373], [6.201, 0.14, 6.515], [4.479, 6.776, 9.182], [1.213, 6.967, 12.0], [0.674, 1.435, 10.448], [4.22, 1.172, 8.835], [7.384, 1.67, 11.371], [7.399, 4.626, 5.578], [4.439, 8.884, 5.64], [8.222, 4.952, 8.025], [5.248, 6.187, 5.544], [5.702, 0.992, 9.541], [1.017, 6.368, 8.02], [5.783, 4.693, 5.962], [9.318, 7.638, 8.648], [0.816, 8.38, 12.661], [0.101, 4.348, 11.537], [5.109, 0.411, 12.02], [3.842, 1.451, 11.638], [10.553, 0.459, 12.682], [8.778, 4.847, 6.479], [7.207, 9.48, 10.872], [7.301, 9.563, 7.018], [8.658, 9.953, 6.239], [0.788, 3.132, 12.388], [2.719, 6.461, 12.231], [10.303, 7.266, 7.404], [5.169, 2.129, 14.356], [10.142, 0.188, 8.334], [4.367, 7.405, 7.709], [8.036, 2.902, 10.509], [7.586, 9.566, 8.621], [0.325, 8.695, 6.75], [10.347, 1.604, 9.102], [0.586, 2.57, 6.475], [9.062, 3.857, 11.315], [6.732, 8.081, 6.616], [9.629, 9.155, 10.881], [4.297, 7.743, 10.456], [9.332, 8.894, 23.835], [5.832, 6.172, 24.034], [2.333, 7.646, 25.42], [0.978, 2.325, 18.497], [4.074, 1.25, 25.844], [0.579, -0.191, 24.314], [5.826, 3.642, 23.838], [0.579, 5.058, 24.321], [2.549, 0.062, 20.099], [5.834, 7.645, 25.424], [4.074, 4.712, 22.191], [1.853, 4.588, 20.047], [7.58, -0.192, 24.321], [1.23, 4.906, 16.803], [7.578, 1.247, 25.849], [7.543, 4.919, 22.201], [0.582, 8.941, 25.787], [2.33, 6.171, 24.032], [7.783, -0.254, 22.09], [9.563, 3.136, 21.754], [2.329, 0.922, 24.028], [7.481, 2.407, 21.525], [9.326, 2.394, 25.425], [0.728, 6.273, 20.807], [2.259, 7.338, 21.275], [10.176, -0.502, 17.82], [9.685, 8.185, 18.454], [9.196, 3.738, 17.395], [2.327, 2.393, 25.421], [7.586, 8.941, 25.797], [6.241, 4.642, 19.985], [0.166, 5.751, 12.33], [4.082, 6.502, 25.844], [4.382, 1.808, 17.132], [3.95, -0.349, 22.171], [7.582, 0.815, 20.368], [9.309, 9.036, 21.654], [5.813, 3.757, 21.666], [0.579, 1.247, 25.845], [4.08, 5.058, 24.319], [9.331, 6.172, 24.033], [2.235, 9.214, 21.696], [2.451, 3.521, 21.698], [9.329, 0.924, 24.032], [0.459, 4.181, 18.62], [0.569, 4.814, 22.236], [4.084, 8.944, 25.795], [0.584, 6.499, 25.848], [10.99, 10.0, 22.257], [7.634, 5.986, 20.434], [5.838, 8.892, 23.839], [5.83, 0.92, 24.035], [10.77, 8.901, 20.07], [9.333, 7.645, 25.422], [7.579, 5.057, 24.322], [9.514, 4.311, 20.115], [9.35, 7.055, 21.283], [4.079, -0.192, 24.318], [7.57, 3.69, 25.798], [2.336, 8.893, 23.834], [7.961, 8.162, 15.976], [5.826, 2.396, 25.423], [8.116, 6.745, 18.457], [9.537, 1.141, 20.246], [6.668, 7.016, 16.987], [9.321, 3.644, 23.84], [7.584, 6.498, 25.849], [2.327, 3.642, 23.838], [0.681, 0.484, 19.158], [0.572, 3.69, 25.795], [4.075, 3.693, 25.796], [5.673, -0.056, 19.999], [6.607, 4.685, 17.194], [6.321, 8.765, 19.636], [2.231, 2.046, 15.447], [5.001, 9.765, 13.719], [4.16, 0.606, 20.711], [6.614, 9.592, 14.164], [6.462, 7.465, 20.763], [7.366, 2.421, 15.847], [5.705, 8.235, 18.091], [3.226, 0.953, 16.25], [4.174, 8.504, 12.95], [7.548, 3.241, 17.291], [2.293, 10.547, 17.35], [0.121, 7.576, 16.582], [0.541, 6.118, 15.733], [1.669, 6.51, 14.557], [3.785, 4.416, 14.323], [4.169, 2.335, 21.108], [4.974, 3.575, 13.552], [0.854, 2.317, 21.692], [6.524, 4.356, 13.71], [3.969, 10.397, 14.998], [7.652, 7.207, 13.479], [5.695, 6.542, 15.351], [4.437, 2.978, 11.884], [10.774, 6.409, 18.877], [9.644, 5.517, 15.021], [6.282, 6.216, 13.772]]}, "run_times": ["melt and quench of 2 cells with the learned potential PET-MAD, 64 runs (172 atoms): 3,551 to 6,414 s each on 4 vCPUs (AMD EPYC, Intel Xeon).", "r²SCAN relaxation, 128 runs (172 atoms): 168 to 1,793 s each on 16 vCPUs (AMD EPYC, Intel Xeon).", "HSE06 single point, 2 runs (172 atoms): 1,101 to 1,253 s each on 16 vCPUs (AMD EPYC, Intel Xeon)."]}